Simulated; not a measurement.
{"formula": "Gd[B(OH)4](SO4)·2H2O", "space_group": "P2_1/m", "property": "band gap", "method": {"name": "HSE06, without phonons or spin–orbit coupling", "program": "dft", "known_error": "In our tests on 19 crystals other than halides to which it gave over 6 eV, HSE06 missed the measured gap, mostly an edge of absorption, by 0.65 eV on average, and was usually too narrow."}, "notes": ["The least direct gap is taken within one spin.", "HSE06's band edges were sought on its k-mesh, at points where the ground state's bands lie at or near their edges, and where its own levels pointed to a narrower gap. So a place that symmetry doesn't fix is usually taken from those bands, and is only rough.", "HSE06 with spin–orbit coupling isn't set up here for magnets.", "Coordinates of k are in the reciprocal axes of the conventional cell.", "The remaining notes are on the crystal's structure and ground state.", "r²SCAN+rVV10 can choose the wrong magnetic order, or give one to a crystal that really has none."], "caution": "The crystal's structure or ground state is in some doubt; see the notes after the results.", "values": {"band_gap_eV": 7.47, "gap_type": "indirect", "valence_top_at": "near k = (0.28, 0, 0.42)", "conduction_bottom_at": "Γ", "least_direct_gap_eV": 7.57, "least_direct_gap_at": "Γ", "band_gap_with_spin_orbit_eV": null}, "structure": {"cell": {"a": 6.128, "b": 9.254, "c": 6.669, "beta": 92.56}, "sites": [["Gd", "2e", 0.1831, 0.25, 0.2635], ["H", "2e", 0.7293, 0.25, 0.9505], ["H", "2e", 0.7693, 0.25, 0.5436], ["H", "4f", 0.0297, 0.0452, 0.7174], ["H", "4f", 0.1231, 0.5619, 0.102], ["H", "4f", 0.4194, 0.5399, 0.6959], ["B", "2e", 0.6779, 0.25, 0.2461], ["S", "2e", 0.3336, 0.25, 0.7197], ["O", "2e", 0.2294, 0.25, 0.9135], ["O", "2e", 0.5718, 0.25, 0.7426], ["O", "2e", 0.8207, 0.25, 0.075], ["O", "2e", 0.8385, 0.25, 0.4153], ["O", "4f", 0.0919, 0.5006, 0.215], ["O", "4f", 0.2567, 0.1218, 0.599], ["O", "4f", 0.476, 0.6282, 0.7568]], "relaxed_in": "r²SCAN+rVV10", "starting_structure": "a calculated one from the Open Quantum Materials Database"}, "ground_state": {"method": "r²SCAN+rVV10", "program": "dft", "energy_above_hull_meV_per_atom": 2, "band_gap_eV": 4.75, "magnetic_order": "ferromagnetic", "kind_of_order_is_decided_in_this_method": false}, "notes_on_the_results": {"notes": ["Both edges belong to the majority spin.", "The remaining notes are on the crystal's structure and ground state.", "The magnetic order is undecided, since the lowest states are too close to rank with confidence."]}, "run_times": {"this_property": ["HSE06 single point with band energies (42 atoms, 20 k-points, bands at 7 k-points, spin-polarised): 76 s on 16 vCPUs (Intel Xeon)."]}}